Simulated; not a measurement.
{"subject": "Diffusion of one Mn adatom on Cu(100) under 3% of biaxial tension", "series": ["Adatoms on Cu(100) under 3% of biaxial tension, in which the adatom changes", "Mn adatoms on Cu(100), under strain, in which the biaxial strain changes"], "substrate": "The cell has Cu₈₀ and one adatom, in 10.37 × 10.37 Å at 90°, and is 22.6 Å high. It was cut from the fcc crystal (a = 3.561 Å in r²SCAN+rVV10), with close-packed rows along x, and its lowest 32 atoms are held. The clean slab was relaxed in each semilocal method, also from one random shake, which found nothing lower by over 0.02 eV. No other reconstruction was tried, whatever the real face does.", "method": {"r²SCAN+rVV10": "Plane-wave PAW in the DFT code, with a cutoff of 510 eV (the middle of a smooth one), 3 × 3 k-points centred on Γ, Gaussian smearing of 0.15 eV extrapolated to zero, and a dipole correction. Spin is collinear, with a free moment. Each site and saddle is converged to 0.03 eV/Å on DFT's own forces, and each saddle's DFT curvature along its path is negative or nearly zero, unless a doubt says otherwise. Forces had an SCF tolerance of 1e-6 eV an atom, which is looser than the default. Each energy had the default, and the program's search for lower electronic states.", "PBEsol": "Converged in the same way at its own lattice constant (+0.1%), with a cutoff of 420 eV. Its points began at r²SCAN+rVV10's, and it had no search of its own for other sites or paths.", "RPBE": "Converged in the same way at its own lattice constant (+3.2%), with a cutoff of 420 eV. Its points began at r²SCAN+rVV10's, and it had no search of its own for other sites or paths.", "search": "The learned potential PET-OMat-S v1.0.0, corrected to this case's 21 r²SCAN+rVV10 points, proposed the structures. From 5 unlike places it found 1 site and traced 1 path between sites, and 2 exchanges with one surface atom, of which DFT followed the lowest if it came within about 0.6 eV of the hops. Every energy here is DFT's, but which sites a saddle joins, and the stability of each point in other directions, rest on that corrected potential.", "left_out": "The energies have no zero-point or thermal part, and no spin–orbit coupling. The cell is neutral, and the surface has no defects but those named."}, "known_errors": ["No measurement on a strained, capped, alloyed or partly covered metal was compared. Against 87 measured barriers on flat faces, mostly of metals, r²SCAN+rVV10's median error is 26% (0.08 eV), more often too high than too low, which misses our mark of 20%. Between cases that share an adatom or a substrate and differ by over 0.1 eV, it has the right order in 169 of 186 pairs, with a mean error of 47% of the mean difference. The measurements have errors too, and those of different laboratories sometimes differ severalfold. On the 67 that all three have, the median errors are 25% in r²SCAN+rVV10, 26% in PBEsol and 19% in RPBE.", "Against 26 measured adsorption energies of metal atoms, nearly all on metals, r²SCAN+rVV10's median error is 26% (0.53 eV; always guessing the measured median gives 15%), and it binds too strongly in 21. That misses our mark of 10%.", "A harder search from other starts, begun on another potential, was made for 24 random cases of this sort. It changed none of 31 barriers by over 0.03 eV, and 2 more had a value in only one of the searches. Rearranged structures are only met by chance, and it met one over 0.1 eV below the usual search's lowest in 1 of those cases. In one its lowest site was 1.6 eV (20%) higher.", "In 15 random cases on flat metals, two more layers with a finer k-mesh and more vacuum changed barriers by a mean of 0.01 eV (2% of their mean size) and at most 0.03 eV, and adsorption energies by a mean of 0.04 eV (1% or less of their mean size) and at most 0.14 eV. In 1 case the larger cell gave no barrier. In one more the two cells' lowest sites were unlike structures, 2.8 eV apart.", "In 11 random cases on flat metals, a wider cell changed barriers by a mean of 0.01 eV (3% of their mean size) and at most 0.07 eV, and adsorption energies by a mean of 0.04 eV (1% of their mean size) and at most 0.11 eV. In one more the two cells' lowest sites were unlike structures, 1.1 eV apart."], "meanings": "An adsorption energy is from the clean slab and the free atom, and is negative where the atom binds. A barrier for hopping is the highest saddle on the lowest route that was found from the adatom's lowest site to a copy of it, less that site's energy. A structure counts as rearranged, and not as a site, if an atom of the slab has left its place, or if the adatom lies over 2 Å below where it would touch the slab from above (by covalent radii). In an exchange the adatom takes a surface atom's place, and that atom becomes the adatom. Its barrier also counts from the lowest site.", "energies_eV": {"barrier for hopping, in the easiest direction": {"r²SCAN+rVV10": 0.474, "PBEsol": 0.567, "RPBE": 0.469}, "barrier for exchange with a surface atom": {"r²SCAN+rVV10": 0.661, "PBEsol": 0.574, "RPBE": 0.459}, "adsorption energy": {"r²SCAN+rVV10": -2.851, "PBEsol": -3.106, "RPBE": -2.214}}, "agreement_between_methods": ["The barrier for hopping spans 0.098 eV among these 3 methods, or 19% of their mean size.", "The adsorption energy spans 0.892 eV among these 3 methods, or 33% of their mean size.", "Of the easiest hop and exchange, the easiest hop is lower in r²SCAN+rVV10, while the two lie within 0.02 eV in PBEsol and RPBE.", "They agree on the sign of each energy that more than one of them gives."], "rates_per_second": {"about": "At 25, 100, 250 and 400 °C, for crossing one copy of that saddle from the site that its barrier counts from, by transition-state theory with no tunnelling or recrossing. Every method takes r²SCAN+rVV10's prefactors, which treat the adatom alone, on a held slab, as a quantum harmonic oscillator. The prefactors haven't been checked against measurements, and an error of 0.1 eV in a barrier changes a rate 49-fold at 25 °C and 5.6-fold at 400 °C.", "hopping, in the easiest direction": {"prefactor": "3.6e12, 3.6e12, 3.6e12, 3.6e12 (from vibrations of 3.5, 3.5 and 4.8 THz at the site, and 3.3 and 5.1 THz across the saddle)", "r²SCAN+rVV10": "3.5e4, 1.4e6, 9.8e7, 1.0e9", "PBEsol": "9.5e2, 7.9e4, 1.2e7, 2.0e8", "RPBE": "4.3e4, 1.7e6, 1.1e8, 1.1e9", "fastest_over_slowest": "45, 21, 8.8, 5.4"}, "exchange with a surface atom": {"prefactor": "3.6e12, 3.6e12, 3.6e12, 3.6e12 (assumed to be that for hopping in the easiest direction, so these rates may be tenfold off or more)", "r²SCAN+rVV10": "2.4e1, 4.3e3, 1.5e6, 4.0e7", "PBEsol": "7.2e2, 6.4e4, 1.1e7, 1.8e8", "RPBE": "6.3e4, 2.3e6, 1.4e8, 1.3e9", "fastest_over_slowest": "2.6e3, 5.3e2, 88, 33"}}, "routes_in_r²SCAN+rVV10": {"barrier for hopping, in the easiest direction": "Routes of this height span the whole plane. On the corrected potential one of them has 1 move, of 2.6 Å, and advances by (0.0, 2.6) Å.", "barrier for exchange with a surface atom": "On the corrected potential the Cu atom that is pushed out ends 3.9 Å from where the adatom was."}, "sites_and_saddles_in_r²SCAN+rVV10": {"lowest site": {"place": "a fourfold hollow", "nearest_neighbours_A": "4 Cu at 2.50", "height_over_the_clean_slab's_outermost_atom_A": 1.68, "most_displaced_atom_of_the_slab": "Cu, by 0.04 Å", "adatom's_Bader_charge_e": 0.53, "adatom's_Hirshfeld_moment_muB": 4.74, "cell's_moment_muB": 4.78, "change_in_the_work_function_eV": -0.37, "atoms_around_the_adatom_A": "Mn 0.00 0.00 0.00; Cu -1.32 1.32 -1.66; Cu -1.32 -1.32 -1.66; Cu 1.32 -1.32 -1.66; Cu 1.32 1.32 -1.66; Cu 0.00 0.00 -3.34"}, "saddle of the hop": {"energy_over_the_lowest_site_eV": 0.474, "place": "a bridge", "nearest_neighbours_A": "2 Cu at 2.40", "height_over_the_clean_slab's_outermost_atom_A": 1.9, "most_displaced_atom_of_the_slab": "Cu, by 0.10 Å", "adatom's_Bader_charge_e": 0.51, "adatom's_Hirshfeld_moment_muB": 4.99, "cell's_moment_muB": 5.03, "change_in_the_work_function_eV": -0.41, "adatom's_rough_share_of_the_motion_along_the_path": 0.95, "atoms_around_the_adatom_A": "Mn 0.00 0.00 0.00; Cu -1.36 0.00 -1.97; Cu 1.36 0.00 -1.97; Cu -1.29 2.54 -1.85; Cu 1.29 2.54 -1.85; Cu -1.29 -2.54 -1.86; Cu 1.29 -2.54 -1.86; Cu 0.00 1.31 -3.59; Cu 0.00 -1.31 -3.59"}, "saddle of the exchange": {"energy_over_the_lowest_site_eV": 0.661, "nearest_neighbours_A": "1 Cu at 2.39, 2 Cu at 2.41, 1 Cu at 2.66, 1 Cu at 2.74", "height_over_the_clean_slab's_outermost_atom_A": 1.09, "most_displaced_atom_of_the_slab": "Cu, by 1.36 Å, with its neighbours 2 Cu at 2.29, 1 Mn at 2.39, 1 Cu at 2.42, 1 Cu at 2.55 Å", "adatom's_Bader_charge_e": 0.61, "adatom's_Hirshfeld_moment_muB": 4.52, "cell's_moment_muB": 4.79, "change_in_the_work_function_eV": -0.1, "adatom's_rough_share_of_the_motion_along_the_path": 0.32, "atoms_around_the_adatom_A": "Mn 0.00 0.00 0.00; Cu -1.67 -1.67 -0.39; Cu 1.93 -0.91 -1.12; Cu -0.91 1.93 -1.12; Cu 1.72 1.72 -1.06; Cu 0.43 0.43 -2.67; Cu 0.41 -2.12 -2.64; Cu -2.12 0.41 -2.64; Cu -3.65 -0.74 -1.06; Cu -0.75 -3.65 -1.06; Cu 1.78 -3.45 -1.10; Cu -3.45 1.78 -1.10; Cu -2.14 -2.14 -2.71; Cu 3.05 0.47 -2.77; Cu 0.47 3.05 -2.77"}, "end of the exchange": {"nearest_neighbours_A": "1 Cu at 2.47, 1 Cu at 2.57, 2 Cu at 2.62, 2 Cu at 2.63, 1 Cu at 2.69, 2 Cu at 2.71", "height_over_the_clean_slab's_outermost_atom_A": 0.25, "most_displaced_atom_of_the_slab": "Cu, by 2.55 Å, with its neighbours 1 Cu at 2.34, 2 Cu at 2.41, 1 Mn at 2.47 Å", "place": "in the place of the atom that it pushed out", "adatom's_Bader_charge_e": 0.72, "adatom's_Hirshfeld_moment_muB": 4.32, "cell's_moment_muB": 4.73, "change_in_the_work_function_eV": -0.14, "atoms_around_the_adatom_A": "Mn 0.00 0.00 0.00; Cu -1.48 -1.48 1.31; Cu 1.24 1.24 -1.89; Cu -1.35 1.23 -1.88; Cu 1.23 -1.35 -1.88; Cu 2.61 -0.06 -0.27; Cu -0.06 2.61 -0.27; Cu -1.35 -1.35 -1.89; Cu -2.70 -0.06 -0.20; Cu -0.06 -2.70 -0.20; Cu 2.52 2.52 -0.25; Cu -0.06 -0.06 -3.60; Cu -2.64 2.52 -0.25; Cu 2.52 -2.64 -0.25; Cu -2.71 -2.71 -0.27"}}, "clean_surface": {"work_function_eV": {"r²SCAN+rVV10": 4.54, "PBEsol": 4.58, "RPBE": 4.27}, "top_layer's_d_band_centre_from_the_Fermi_level_eV": {"r²SCAN+rVV10": {"Cu": -2.43}}}, "free_atom": {"moment_muB": {"r²SCAN+rVV10": 5.0, "PBEsol": 5.0, "RPBE": 5.0}}, "run_times": ["r²SCAN+rVV10 relaxation of a bulk metal in the DFT code (1 atoms): 8 s on 8 vCPUs (AMD EPYC).", "r²SCAN+rVV10 relaxation of a clean slab (80 atoms): 387 s on 16 vCPUs (AMD EPYC).", "search for sites and paths on the learned potential PET-OMat-S v1.0.0 (81 atoms): 91 s on 8 vCPUs (AMD EPYC).", "r²SCAN+rVV10 single points that steer the search in the DFT code, 4 runs (81 atoms): 132 to 603 s each on 16 vCPUs (Intel Xeon).", "search for sites and paths on the learned potential PET-OMat-S v1.0.0, corrected to the DFT points so far, 2 runs (81 atoms): 149 to 169 s each on 8 vCPUs (AMD EPYC, Intel Xeon).", "r²SCAN+rVV10 points that settle a minimum, and its search for lower states, in the DFT code, 2 runs (81 atoms): 2,008 to 2,052 s each on 16 vCPUs (Intel Xeon).", "r²SCAN+rVV10 points that settle a saddle, and its search for lower states, in the DFT code, 2 runs (81 atoms): 804 to 1,966 s each on 16 vCPUs (Intel Xeon).", "r²SCAN+rVV10 single point of a clean slab, with the search for lower states, in the DFT code (80 atoms): 640 s on 16 vCPUs (AMD EPYC).", "r²SCAN+rVV10 states of a free atom in the DFT code (1 atoms): 39 s on 8 vCPUs (AMD EPYC).", "r²SCAN+rVV10 single points for the adatom's vibrations in the DFT code, 2 runs (81 atoms): 1,180 to 1,389 s each on 16 vCPUs (AMD EPYC 9755).", "PBEsol relaxation of a bulk metal in the DFT code (1 atoms): 7 s on 8 vCPUs (AMD EPYC).", "PBEsol relaxation of a clean slab, 2 runs (80 atoms): 22 to 308 s each on 16 vCPUs (AMD EPYC).", "PBEsol single point of a clean slab, with the search for lower states, in the DFT code (80 atoms): 300 s on 16 vCPUs (AMD EPYC).", "PBEsol states of a free atom in the DFT code (1 atoms): 10 s on 8 vCPUs (AMD EPYC).", "PBEsol points that settle a minimum, and its search for lower states, in the DFT code (81 atoms): 339 s on 16 vCPUs (AMD EPYC).", "PBEsol points that settle a saddle, and its search for lower states, in the DFT code, 2 runs (81 atoms): 470 to 1,160 s each on 16 vCPUs (AMD EPYC, Intel Xeon).", "RPBE relaxation of a bulk metal in the DFT code (1 atoms): 6 s on 8 vCPUs (AMD EPYC).", "RPBE relaxation of a clean slab, 2 runs (80 atoms): 18 to 238 s each on 16 vCPUs (AMD EPYC).", "RPBE single point of a clean slab, with the search for lower states, in the DFT code (80 atoms): 323 s on 16 vCPUs (AMD EPYC).", "RPBE states of a free atom in the DFT code (1 atoms): 13 s on 8 vCPUs (AMD EPYC).", "RPBE points that settle a minimum, and its search for lower states, in the DFT code (81 atoms): 1,116 s on 16 vCPUs (Intel Xeon).", "RPBE points that settle a saddle, and its search for lower states, in the DFT code, 2 runs (81 atoms): 364 to 368 s each on 16 vCPUs (AMD EPYC)."]}